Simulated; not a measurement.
{"film": "amorphous InGaZnO₄ of low density (4.75 g/cm³)", "defect": "one Cl in place of an O", "series": "Cl atoms in place of O in amorphous InGaZnO₄ of low density (4.75 g/cm³), from site to site", "method": "Plane-wave PAW DFT in our DFT code, at the one k-point (¼, ¼, ¼) and at the film's own fixed lattice. r²SCAN found the structures, with the middle of a smooth cutoff at 330 eV in the searches and then at 540 eV. HSE06, DD-PBE0 and HISS are single points at those structures, at 510 eV. DD-PBE0 has 1/ε∞ = 0.337 of exact exchange, by the film's calculated ε∞, and HISS is a double range-separated hybrid. An even number of electrons was relaxed without spin, and then tested for a lower magnetic state in r²SCAN, but not in the hybrids. \"HSE06, relaxed\" is no single point, but has each structure converged again in HSE06. At each charge DFT relaxed starting structures about the site. Where a first round of those gave a form of the wanted sort, with an even number of electrons, a learned potential proposed more. The lowest form of that sort was taken, which needn't be the lowest in the cell. Where hops were searched, it then settled, step by step, into any lower minimum that it reaches with its charge kept, either over less than 0.2 eV or, if that minimum is no hop away, by a way no higher than its lowest hop. The film wasn't annealed about it. At +1 it's the ion Cl⁻ at the chosen O's site, or within 2.5 Å of it. At −1, r²SCAN searched for a form that traps two further electrons on metals, of which one lies within 4.2 Å of that site or of the ion. Where there is none, or the level (+1/−1) lies over the conduction edge, it's a shallow donor as far as this search shows, and any such trap is at most metastable. Its starts had the ion at or beside its site, so that form and level are for an ion that has had no time to diffuse away. Parting into a neutral vacancy and a distant ion is often lower, and is estimated apart, where both were calculated. That adds the vacancy's formation energy to that of the added ion that is its cell's lowest in r²SCAN, with no interaction or barrier. Charge 0 wasn't searched, since all three traps of one electron that we tested gave it to the band in a larger cell. A formation energy has the Fermi level at the same method's conduction edge, counts Cl from ½Cl₂ and O from ½O₂ at rest, and has Kumagai and Oba's correction for a charge's images. A level (q/q′) is the Fermi level at which those charges' lowest forms tie. Unless they say otherwise, levels are counted from the same method's conduction edge in the perfect cell, with its atoms at rest, so a positive one is in the band. The valence edge is that cell's highest filled level, and a level under it means that the holes would rather be in the band. Two charges' forms may lie at different places, and what is calculated from both then includes the energy of that move. The edges are from a 2×2×2 mesh through Γ. Electrons that spread over more than a quarter of the atoms are the band's, and give no value. Atoms' charges and spins, lengths and harmonic wavenumbers are r²SCAN's, the last with all but the defect's own atoms held. A free energy adds the ideal gases, those atoms' modes and an O₂'s spin states, less the chosen O's three modes for each O of the film that those atoms include or replace, and no other change in the film's vibrations or edges. To see whether the glass itself had relaxed, each of r²SCAN's forms was undone and relaxed, which can miss a gain. A form one hop away wasn't, and may include one. It's the end of a hop that was recorded, and others may end lower. In, Ga and Zn count as bonded to O, F or N within 2.65, 2.35 and 2.5 Å, and to Cl within 0.35 more. Two anions are bonded within 2.1 Å, or 2.3 with Cl. A metal's count of O leaves out an added O₂. Its bond to O is broken or made if it passes that length by 0.15 Å on both sides. Coordinates are in Å from the middle of the defect's anions, or from the O that has most of a lone hole, as are a form's distances to the chosen site and to other forms. The film's change leaves out any atom that is added or taken out, with its bonds.", "film's_making": "The film is modelled by 8 cubic, periodic and stoichiometric cells of 168 atoms, with no surface and no hydrogen of their own. A learned potential cooled each from a melt, at 10 K/ps from 1,900 to 700 K, in a swollen box that it then released, which left it less dense, with wider voids. r²SCAN relaxed the cells to zero pressure, though a cube keeps a shear stress of about 1 GPa, and aged them: it put a vacancy (neutral, and +2) or a proton at each O, or a hydride beside each metal atom, relaxed, undid that and relaxed again, and kept any form that was over 0.04 eV lower with no O–O or metal–metal bond. A wider search can still find lower ones. A sputtered or ALD film isn't made so, and its structure may differ.", "known_errors": "At 30 sites of ten such defects in three compositions, r²SCAN's search was repeated with up to twice the starts and other random shakes. Of their 55 forms, 51 kept their energy within 0.05 eV. The other four differed by 0.3 to 0.5 eV (20 to 35% of r²SCAN's mean gap), two each way, so a search can miss a lower form. The two that fell were among the five traps beside F or Cl, so the level (+1/−1) may well be too high, there by 0.15 eV. In cells four times as large, relaxed again in r²SCAN at the lower cutoff and with no new search, 55 formation energies moved by 0.13 eV, and 39 levels by 0.12 (root mean squares; both about 9% of that gap). Those of charged added O, of two holes and of two trapped electrons moved by up to 0.5. At the same structures, 16 r²SCAN levels differed in VASP by 0.04 eV, and 47 formation energies by 0.08 (root mean squares; 3 and 6% of that gap). At 15 sites this defect's formation energy at +1 was higher there, by 0.13 eV (9%) on average, for a reason that we haven't traced. From each method's conduction edge, 27 two-electron levels of added O, and of N, F or Cl in an O's place, lay on average 0.60 eV higher in r²SCAN than in the RPA with G₀W₀'s edge, and 0.42 higher in HSE06 (20 and 14% of G₀W₀'s gap). DD-PBE0's and HISS's differed from the RPA's by 2 and 4% of it (root mean squares).", "lab_check": "No energy or level of this defect in an amorphous film was compared with a measurement, so those and their trends with composition are unchecked. In crystals, the enthalpies of making ZnCl₂, GaCl₃ and InCl₃ from their metals' oxides and Cl₂, with O₂ given off, were compared with measured ones, at 298 K and with r²SCAN's harmonic modes. HSE06's were 0.06 eV off for each Cl (a root mean square; 25% of these small enthalpies), within our bar of 0.2 eV, r²SCAN's 28%, DD-PBE0's 24% and HISS's 9%. HSE06's changes between metals were off by 12% of the measured changes, within our bar of 50%. None has dispersion, which would lower these open crystals, so errors may cancel there. HSE06's gap of amorphous InGaZnO₄ is 21% under measured ones, and DD-PBE0's and HISS's are 8 to 9% over.", "cell": {"atoms": "In24 Ga24 Zn24 O96", "side_Å": 13.92, "film's_density_g/cm³": 4.75}, "site": "cell 1, site 149 (In2Ga), an O that was chosen at random, apart from its cell's others", "that_O_in_the_perfect_film": {"its_metals_(and_how_many_O_each_has)": "Ga at 1.81 Å (4 O), In at 2.05 Å (4 O), In at 2.21 Å (6 O)", "Bader_charge_e": -1.3, "electron's_potential_energy_over_the_mean_at_O_eV": -0.13}, "cell's_gap_eV": {"r²SCAN": 1.61, "HSE06": 2.76, "DD-PBE0": 4.31, "HISS": 3.64, "HSE06, relaxed": 2.82}, "calculated_static_permittivity_in_the_correction": 8.0, "charges": [{"charge": "+1", "starting_structures": "24, of which 1 went to another place or bonding", "it_is": "a chloride ion", "its_anions": [{"atom": "Cl", "its_metals_(and_how_many_O_each_has)": "Ga at 2.32 Å (3 O), In at 2.50 Å (3 O)", "Bader_charge_e": -0.59}], "from_the_chosen_site_Å": 1.39, "film's_change": {"furthest_move": "O by 0.51 Å", "move_over_0.5_Å": "1 O", "bonds_broken": "1 In–O"}, "atoms_within_3.5_Å_xyz": "Cl 0.00 0.00 0.00; Ga -0.36 0.33 -2.27; In -1.41 -1.76 1.09; O 0.68 1.83 -2.65; O -2.08 0.73 -2.60; O 0.52 -0.81 -3.33", "its_own_atoms'_wavenumbers_cm⁻¹": [255, 200, 71], "of_which_the_images'_correction_in_r²SCAN_eV": 0.14, "to_add_for_a_free_energy_eV": {"against": "1 bar of Cl₂ and 0.2 bar of O₂", "100 °C": -0.06}}, {"charge": "−1", "starting_structures": "25, of which 8 shared their charge with a band, or had no bond to hold it", "it_is": "a chloride ion, with two electrons trapped near it", "its_anions": [{"atom": "Cl", "its_metals_(and_how_many_O_each_has)": "Zn at 2.42 Å (3 O), In at 2.53 Å (5 O)", "Bader_charge_e": -0.65}], "trapped_electrons": "weren't traced to particular atoms", "from_the_chosen_site_Å": 5.47, "film's_change": {"furthest_move": "O by 0.52 Å", "move_over_0.5_Å": "1 O and 1 Ga"}, "its_own_atoms'_wavenumbers_cm⁻¹": [207, 184, 83], "trapped_electrons'_Kohn–Sham_level_from_the_conduction_edge_eV": {"HSE06": -1.97, "DD-PBE0": -3.32, "HISS": -2.56, "HSE06, relaxed": -2.01}, "of_which_the_images'_correction_in_r²SCAN_eV": 0.17, "to_add_for_a_free_energy_eV": {"against": "1 bar of Cl₂ and 0.2 bar of O₂", "100 °C": -0.06}}], "between_the_charges'_forms_in_r²SCAN_Å": {"+1 and −1": 4.3}, "stablest_of_these_charges_at_the_conduction_edge,_before_any_hop": {"r²SCAN": "+1", "DD-PBE0": "−1", "HISS": "−1", "HSE06, relaxed": "−1"}, "those_methods_agree_on_it": false, "notes": ["At charge −1 the ion lies 5.5 Å from its site, so that form may be better seen as an added ion near a neutral vacancy.", "In r²SCAN it's a shallow donor here, unless the ion can leave its site behind, and this form at −1 is at most metastable."], "note_on_the_runs": "A run of rough relaxations has up to four, with the time of all and the steps of the longest.", "run_times": ["rough r²SCAN relaxations of a search, in our DFT code, 24 runs (168 atoms): 80 to 3,834 s each on 4 vCPUs (AMD EPYC, AMD EPYC 9755, Intel Xeon).", "relaxations with a learned potential, and not DFT (168 atoms): 6 s on one shared H100.", "r²SCAN relaxation and single point, in our DFT code, 2 runs (168 atoms): 367 to 378 s each on 8 vCPUs (AMD EPYC 9755, Intel Xeon).", "single points in HSE06, DD-PBE0, HISS, with the search for lower states, in our DFT code, 2 runs (168 atoms): 43 to 56 s each on one H100.", "HSE06 relaxation and single point, in our DFT code, 2 runs (168 atoms): 26 to 52 s each on one H100.", "r²SCAN force constants by finite differences, in our DFT code, 3 runs (168 atoms): 292 to 538 s each on 8 vCPUs (AMD EPYC, AMD EPYC 9755, Intel Xeon).", "the molecule Cl₂ in each method, with its modes, in our DFT code (2 atoms): 190 s on 8 vCPUs (Intel Xeon).", "the molecule O₂ in each method, in our DFT code (2 atoms): 75 s on one H200.", "rough r²SCAN relaxations of a search, in our DFT code (168 atoms): 8 s on one H200.", "r²SCAN relaxation and single point, in our DFT code (168 atoms): 14 s on one H200.", "single points in HSE06, DD-PBE0, HISS, with the search for lower states, in our DFT code (168 atoms): 44 s on one H200.", "HSE06 relaxation and single point, in our DFT code (168 atoms): 23 s on one H200.", "single points in r²SCAN, HSE06, DD-PBE0, HISS, with the search for lower states, in our DFT code (168 atoms): 162 s on one H200.", "single points in HSE06, with the search for lower states, in our DFT code (168 atoms): 43 s on one H200."]}